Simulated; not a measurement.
{"formula": "Ni5Pt7", "space_group": "C2/m", "property": "plasma frequency and Fermi velocity", "method": {"name": "r²SCAN", "program": "The DFT code and BoltzTraP2 26.3.1", "known_error": "In our tests on 28 metals, its plasma frequencies missed the measured ones by 13% in the median and were mostly too high, most of all in the magnets Fe and FeSn, at 1.7 and 2.6 times the measured."}, "notes": ["BoltzTraP2 interpolated the bands from 6860 irreducible k-points. The sums over the Fermi surface are at 300 K, without spin–orbit coupling. The plasma frequency is Drude's, unscreened. All electrons are taken to have one mean free path λ, which isn't calculated. Correlations that make electrons heavier are left out.", "These are the figures of the magnetic order that is given, and can change much with that order.", "The remaining notes are on the crystal's structure and ground state.", "r²SCAN can give a metal moments that are too large, or that the real one lacks, and can choose the wrong order."], "structure": {"cell": {"a": 11.318, "b": 3.772, "c": 8.574, "beta": 116.67}, "sites": [["Ni", "2a", 0, 0, 0], ["Ni", "4i", 0.1655, 0, 0.4959], ["Ni", "4i", 0.2501, 0, 0.2528], ["Pt", "2d", 0, 0.5, 0.5], ["Pt", "4i", 0.0849, 0, 0.7471], ["Pt", "4i", 0.3385, 0, 0.999], ["Pt", "4i", 0.4025, 0, 0.7374]], "relaxed_in": "r²SCAN", "starting_structure": "a calculated one from the Alexandria database"}, "values": {"plasma_frequency_eV": 4.61, "rms_fermi_velocity_1e5_m_per_s": 3.55, "resistivity_times_mean_free_path_1e-16_ohm_m2": 10.2, "lowest_plasma_frequency_eV": 4.09, "highest_plasma_frequency_eV": 5.02, "resistivity_times_mean_free_path_along_best_axis_1e-16_ohm_m2": 9.53, "resistivity_times_mean_free_path_along_worst_axis_1e-16_ohm_m2": 11.8, "spin_polarisation_of_current_percent": 32}, "ground_state": {"method": "r²SCAN", "program": "dft", "energy_above_hull_meV_per_atom": 45, "magnetic_order": "ferromagnetic"}, "notes_on_the_results": {"notes": ["The plasma frequency is 5.02 eV at 5° from the normal to the bc plane, 4.67 along b and 4.09 at 5° from c, with a root mean square of 4.61.", "The resistivity times λ is 9.53 × 10⁻¹⁶ Ω m² normal to the bc plane, 9.67 along b and 11.8 along c, with a harmonic mean of 10.2.", "The mean plasma frequency is 3.74 eV for the majority spin and 2.69 eV for the minority spin, which add in squares. In these sums the two spins have 0.20 and 0.68 states per eV and atom, with root-mean-square velocities of 6.01 and 2.36 × 10⁵ m/s. With one relaxation time, the current's spin polarisation is 32%, in favour of the majority spin."]}, "run_times": {"this_property": ["r²SCAN single point with band energies, 36 runs (12 atoms, 525 k-points, spin-polarised): from 28 s (bands at 134 k-points) to 3.2 min (bands at 343 k-points) on 16 vCPUs, summing to 48 min.", "BoltzTraP2, band interpolation and Boltzmann transport, 4 runs (12 atoms): from 12 s (21 bands, 134 irreducible k-points) to 42 s (22 bands, 2,378 irreducible k-points) on 4 vCPUs (AMD EPYC), summing to 87 s.", "BoltzTraP2, band interpolation and Boltzmann transport (12 atoms, 22 bands, 6,860 irreducible k-points): 4.6 min on 32 vCPUs (AMD EPYC).", "Together these used 15 vCPU-hours."]}}